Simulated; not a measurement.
{"formula": "AgNb(PO4)2", "space_group": "C2/m", "property": "spin–orbit splittings at the band edges", "method": {"name": "r²SCAN with spin–orbit coupling", "program": "dft", "known_error": "In our tests on 11 semiconductors with no atom heavier than tellurium, r²SCAN's split-off energies were typically 5% under the measured ones (in Carrier and Wei, arXiv:cond-mat/0403409), while its gaps are usually too narrow, and its spin splittings have had only one test against measurement (Sakano et al., arXiv:1205.3005)."}, "notes": ["The bands, and so the gap, were made self-consistent with spin–orbit coupling, with no atom moved.", "The crystal has an inversion, which with time reversal keeps every level twofold, so no band's spins are split.", "Coordinates of k are in the reciprocal axes of the conventional cell.", "The remaining notes are on the crystal's structure and ground state.", "r²SCAN puts Cu's and Ag's filled d levels too high, so such a compound's gap is typically 0.8 to 1.5 eV too narrow, and can close."], "structure": {"cell": {"a": 8.635, "b": 5.275, "c": 8.038, "beta": 98.95}, "sites": [["Ag", "2a", 0, 0, 0], ["Nb", "2c", 0, 0, 0.5], ["P", "4i", 0.3177, 0, 0.2892], ["O", "4i", 0.1997, 0, 0.4176], ["O", "4i", 0.2401, 0, 0.1112], ["O", "8j", 0.076, 0.2647, 0.6672]], "relaxed_in": "r²SCAN", "starting_structure": "a calculated one from the Alexandria database"}, "values": {"r²SCAN_gap_without_the_coupling_eV": 1.89, "r²SCAN_gap_with_the_coupling_eV": 1.84, "valence_top_at": "zone-boundary point k = (0.5, 0.5, −0.5)", "conduction_bottom_at": "Γ", "valence_spin_splitting_meV": 0, "valence_spin_splitting_coefficient_α_eV_Å": 0, "conduction_spin_splitting_meV": 0, "conduction_spin_splitting_coefficient_α_eV_Å": 0}, "ground_state": {"method": "r²SCAN", "program": "dft", "energy_above_hull_meV_per_atom": 16, "magnetic_order": "none"}, "notes_on_the_results": {"notes": ["Without the coupling, neither edge is a threefold level that lies clear of the other bands, so no split-off energy is given."]}, "run_times": {"this_property": ["r²SCAN+SOC single point with band energies (12 atoms, 63 k-points, with a search for the band edges over many further k-points): 13 s on 16 vCPUs (AMD EPYC)."]}}